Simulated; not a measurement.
{"formula": "MgHf4Ir5", "space_group": "P4/mmm", "property": "optical response and colour of a metal", "method": {"name": "r²SCAN", "program": "dft", "known_error": "In our tests on 21 metals, its reflectance near 633 nm missed the measured one by 4 percentage points in the median, but by 19 to 28 in copper, TiN and AuAl₂, and in an earlier test by 38 in VN."}, "notes": ["The spectrum is that of independent particles, without local fields or spin–orbit coupling. The free electrons' damping isn't calculated, but taken as 0.1 eV. The transitions between bands are smeared by 0.1 eV, and their lifetimes, which would smooth peaks and dips, are left out.", "A reflectance is a flat surface's at normal incidence, and the colour is that of its mirror reflection in daylight. They and ε are means over polarisations. The film is free-standing and has that mean ε, and the sunlight is AM1.5G. The sphere is far smaller than the wavelength, and a value for a range is a mean over photon energy. The dip is the lowest clear local minimum from 390 to 750 nm, and its place is only rough.", "The lowest plasmon is taken as the first energy at which ε₁ rises through zero with an ε₂ under 2, or under 5 if that zero is sharp. The strongest peak of energy loss can lie far higher. Over 8 eV ε₁ often grazes zero, so the plasmon can be many eV wide, and another zero could have counted. Its energy hasn't been tested against measurement."], "structure": {"cell": {"a": 3.325, "c": 15.37}, "sites": [["Mg", "1a", 0, 0, 0], ["Hf", "2g", 0, 0, 0.1922], ["Hf", "2g", 0, 0, 0.3982], ["Ir", "1d", 0.5, 0.5, 0.5], ["Ir", "2h", 0.5, 0.5, 0.1], ["Ir", "2h", 0.5, 0.5, 0.299]], "relaxed_in": "r²SCAN", "starting_structure": "a calculated one from the Alexandria database"}, "values": {"unscreened_plasma_energy_of_free_electrons_eV": 5.39, "least_unscreened_plasma_energy_over_polarisations_eV": 1.38, "polarisation_of_plasmon_and_onset": "across c", "lowest_plasmon_eV": 16.12, "interband_onset_eV": null, "reflectance_percent": {"450 nm": 39, "550 nm": 40, "633 nm": 53, "650 nm": 55}, "permittivity_at_633_nm": {"ε1": -1.5, "ε2": 14}, "dip_in_reflectance": {"wavelength_nm": 510, "reflectance_percent": 38}, "interband_ε2": {"0.5 eV": 52, "0.75 eV": 24, "1 eV": 28, "1.25 eV": 22, "1.5 eV": 19, "2 eV": 13, "3 eV": 12, "5 eV": 14}, "plasmonic_quality_−ε1/ε2_at_633_nm": 0.11, "colour_CIELAB": {"L*": 71, "a*": 8, "b*": 5, "C*": 9}, "sunlight_absorbed_by_an_opaque_piece_percent": 41, "daylight_through_a_10_nm_film_percent": 35, "width_of_hyperbolic_range_eV": 0.27, "absorption_of_a_small_sphere_in_water_um2_per_um3": {"400 to 700 nm": 17, "700 to 1350 nm": 5.3}, "mean_interband_ε2_from_800_to_2500_nm": 26}, "ground_state": {"method": "r²SCAN", "program": "dft", "energy_above_hull_meV_per_atom": 75, "magnetic_order": "none"}, "notes_on_the_results": {"notes": ["The free electrons' plasma energy is 5.39 eV (6.5 across c and 1.4 along c). The plasmon is given for light polarised across c, where the crystal conducts best. That polarisation's ε₁ first rises through zero at 2.20 eV, but with an ε₂ of 7.8 that is too damped to count as a plasmon. The lowest zero that is sharp, or has little loss, is the plasmon at 16.12 eV.", "Up to 8 eV, the mean ε₂ of the transitions between bands has a local peak of 15 at 3.7 eV. For light polarised across c, the ε₂ of the transitions between bands is already over 1 at 0.3 eV, the lowest energy that is looked at, so no onset is given. A clear window, in which it stays under 1 just above the plasmon, is looked for only where the plasmon lies under 5 eV.", "At 633 nm, by axis, ε is −4.0 + 9.3i across c and 3.4 + 23i along c. Depending on the polarisation, it reflects 52% across c and 54% along c, a contrast of 2 points.", "Between 0.5 and 5 eV, a small sphere of it in water absorbs with its most prominent peak at 2.12 eV, where its cross-section for each volume is 21 μm² per μm³ and ε is −1.3 + 8.0i for the polarisation that absorbs most. By 5 eV that cross-section has risen further, to 38. The sphere's plasmon needs ε₁ near −3.5 and a small ε₂.", "From 0.64 eV to 0.91 eV the crystal is hyperbolic: ε₁ is negative for one polarisation and positive for another, and in both larger in size than ε₂. The loss matters least at 0.76 eV, where ε is −72 + 34i across c and 36 + 24i along c. Its lower end is set by the positive ε₁, and just beyond it ε is 22 + 24i along c. Its upper end is set by the positive ε₁, and just beyond it ε is 38 + 39i along c."]}, "run_times": {"this_property": ["r²SCAN single point with independent-particle optics (10 atoms, 324 k-points, 162-point k-mesh for the optics, 201 bands, k·p interpolation between the k-points): 1.9 min on 4 vCPUs (Intel Xeon)."]}}